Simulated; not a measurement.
{"series": "GaN with n Zn on cation sites and n Zr on cation sites, in a cell of 48 formula units, stress-free", "what_changes": "the number n", "about": "These values are gathered from the members' own records, and the series may have further members that aren't given here. A pair of members is compared in the methods that have both. The methods disagree on it if two put it in opposite orders, each by more than any stated margin, and it's otherwise too close to tell if one is within that margin. Signs are counted likewise. A percentage is null where the mean size is within the margin. Agreement between methods doesn't show that they're right.", "quantities": [{"quantity": "the rock salt phase's energy over the wurtzite phase's, in meV per formula unit", "methods_and_checks": ["DFT, from structures that the learned potential PET-MAD proposed. Each semilocal functional has its own relaxations, and any other method is a single point on those of r²SCAN+rVV10. Rock salt's cations are always quasi-random. The nearest checks against measurements follow, for r²SCAN+rVV10. The dopant's share past which rock salt is lower than wurtzite, against where it first appears in films: 33% off on 4 values (mark 25%). This missed our marks. It's 49% against 35 to 40% in AlScN, 37% against 58% in ZnMgO, and 19% against 30% in AlCrN."], "members": [{"member": "n = 0 (Ga48N48)", "r²SCAN+rVV10": 891.3, "r²SCAN": 947.1, "PBEsol": 860.5, "LDA": 880.6, "HSE06": 955.1, "RPA@r²SCAN": 882.7}, {"member": "n = 2 (Ga44Zn2Zr2N48)", "r²SCAN+rVV10": 795.9, "r²SCAN": 851.4, "PBEsol": 765.1, "LDA": 781.7, "HSE06": 857.3}, {"member": "n = 4 (Ga40Zn4Zr4N48)", "r²SCAN+rVV10": 690.2, "r²SCAN": 745.4, "PBEsol": 660.9, "LDA": 673.6, "HSE06": 749.3}, {"member": "n = 6 (Ga36Zn6Zr6N48)", "r²SCAN+rVV10": 592.9, "r²SCAN": 648.0, "PBEsol": 566.0, "LDA": 575.1, "HSE06": 649.2}, {"member": "n = 8 (Ga32Zn8Zr8N48)", "r²SCAN+rVV10": 523.9, "r²SCAN": 578.6, "PBEsol": 498.0, "LDA": 504.5, "HSE06": 577.5}, {"member": "n = 12 (Ga24Zn12Zr12N48)", "r²SCAN+rVV10": 370.3, "r²SCAN": 422.9, "PBEsol": 350.6, "LDA": 352.9, "HSE06": 414.9}], "agreement": {"margin": 2.0, "all methods": {"on_each_member's_sign": {"agree": 6, "disagree": 0}, "on_each_pair's_order": {"agree": 15, "disagree": 0}}, "r²SCAN against r²SCAN+rVV10": {"on_each_member's_sign": {"agree": 6, "disagree": 0}, "on_each_pair's_order": {"agree": 15, "disagree": 0}, "mean_difference": 54.8, "mean_absolute_difference_as_percent_of_the_mean_size": 8.5, "mean_absolute_difference_in_changes_between_members_as_percent_of_their_mean_size": 0.5}, "PBEsol against r²SCAN+rVV10": {"on_each_member's_sign": {"agree": 6, "disagree": 0}, "on_each_pair's_order": {"agree": 15, "disagree": 0}, "mean_difference": -27.2, "mean_absolute_difference_as_percent_of_the_mean_size": 4.2, "mean_absolute_difference_in_changes_between_members_as_percent_of_their_mean_size": 2.1}, "LDA against r²SCAN+rVV10": {"on_each_member's_sign": {"agree": 6, "disagree": 0}, "on_each_pair's_order": {"agree": 15, "disagree": 0}, "mean_difference": -16.0, "mean_absolute_difference_as_percent_of_the_mean_size": 2.5, "mean_absolute_difference_in_changes_between_members_as_percent_of_their_mean_size": 1.6}, "HSE06 against r²SCAN+rVV10": {"on_each_member's_sign": {"agree": 6, "disagree": 0}, "on_each_pair's_order": {"agree": 15, "disagree": 0}, "mean_difference": 56.5, "mean_absolute_difference_as_percent_of_the_mean_size": 8.8, "mean_absolute_difference_in_changes_between_members_as_percent_of_their_mean_size": 3.5}}}, {"quantity": "the wurtzite phase's gap, in eV", "methods_and_checks": ["DFT, from structures that the learned potential PET-MAD proposed. Each semilocal functional has its own relaxations, and any other method is a single point on those of r²SCAN+rVV10. The gap counts a defect's level. The nearest checks against measurements follow. The HSE06 gap, against AlScN, AlBN, AlYN and ZnMgO films: 12% off on 13 values (mark 10%); the changes are 39% off; 7 of 8 go the right way. This missed our marks."], "members": [{"member": "n = 0 (Ga48N48)", "r²SCAN+rVV10": 2.37, "r²SCAN": 2.36, "PBEsol": 1.89, "LDA": 2.13, "HSE06": 3.26, "G₀W₀@r²SCAN": 3.6}, {"member": "n = 2 (Ga44Zn2Zr2N48)", "r²SCAN+rVV10": 2.21, "r²SCAN": 2.21, "PBEsol": 1.76, "LDA": 1.98, "HSE06": 3.12}, {"member": "n = 4 (Ga40Zn4Zr4N48)", "r²SCAN+rVV10": 2.05, "r²SCAN": 2.06, "PBEsol": 1.61, "LDA": 1.8, "HSE06": 2.92}, {"member": "n = 6 (Ga36Zn6Zr6N48)", "r²SCAN+rVV10": 1.71, "r²SCAN": 1.72, "PBEsol": 1.31, "LDA": 1.47, "HSE06": 2.59}, {"member": "n = 8 (Ga32Zn8Zr8N48)", "r²SCAN+rVV10": 1.74, "r²SCAN": 1.76, "PBEsol": 1.34, "LDA": 1.49, "HSE06": 2.59}, {"member": "n = 12 (Ga24Zn12Zr12N48)", "r²SCAN+rVV10": 1.8, "r²SCAN": 1.81, "PBEsol": 1.42, "LDA": 1.55, "HSE06": 2.61}], "agreement": {"margin": 0.03, "all methods": {"on_each_member's_sign": {"agree": 6, "disagree": 0}, "on_each_pair's_order": {"agree": 12, "disagree": 0, "too_close_to_tell": 3}}, "r²SCAN against r²SCAN+rVV10": {"on_each_member's_sign": {"agree": 6, "disagree": 0}, "on_each_pair's_order": {"agree": 14, "disagree": 0, "too_close_to_tell": 1}, "mean_difference": 0.00667, "mean_absolute_difference_as_percent_of_the_mean_size": 0.5, "mean_absolute_difference_in_changes_between_members_as_percent_of_their_mean_size": 3.6}, "PBEsol against r²SCAN+rVV10": {"on_each_member's_sign": {"agree": 6, "disagree": 0}, "on_each_pair's_order": {"agree": 14, "disagree": 0, "too_close_to_tell": 1}, "mean_difference": -0.425, "mean_absolute_difference_as_percent_of_the_mean_size": 21.5, "mean_absolute_difference_in_changes_between_members_as_percent_of_their_mean_size": 13.9}, "LDA against r²SCAN+rVV10": {"on_each_member's_sign": {"agree": 6, "disagree": 0}, "on_each_pair's_order": {"agree": 14, "disagree": 0, "too_close_to_tell": 1}, "mean_difference": -0.243, "mean_absolute_difference_as_percent_of_the_mean_size": 12.3, "mean_absolute_difference_in_changes_between_members_as_percent_of_their_mean_size": 2.8}, "HSE06 against r²SCAN+rVV10": {"on_each_member's_sign": {"agree": 6, "disagree": 0}, "on_each_pair's_order": {"agree": 12, "disagree": 0, "too_close_to_tell": 3}, "mean_difference": 0.868, "mean_absolute_difference_as_percent_of_the_mean_size": 43.9, "mean_absolute_difference_in_changes_between_members_as_percent_of_their_mean_size": 12.7}}}, {"quantity": "the barrier to uniform reversal by the layered hexagonal structure, in meV per formula unit", "methods_and_checks": ["DFT, from structures that the learned potential PET-MAD proposed. Each semilocal functional has its own relaxations, and any other method is a single point on those of r²SCAN+rVV10. A barrier is its top over the starting state, so it leaves out the larger climb from any lower structure on the way. Barriers have no measured values. The nearest checks against measurements follow, for r²SCAN+rVV10. The steepest slope of a uniform reversal's energy against its polarisation, in stress-free cells, against alloy films' coercive fields: 4.0 times as large on 9 values (mark 50%). This missed our marks. In clamped AlScN it's 6 times. Films switch by nuclei and moving walls. That slope's relative changes, against those of coercive fields: the changes are 39% off; 12 of 14 go the right way. This met our marks."], "members": [{"member": "n = 0 (Ga48N48)", "r²SCAN+rVV10": 490.2, "r²SCAN": 495.4, "PBEsol": 468.1, "LDA": 487.0, "HSE06": 489.7, "RPA@r²SCAN": 488.3}, {"member": "n = 2 (Ga44Zn2Zr2N48)", "r²SCAN+rVV10": 427.0, "r²SCAN": 432.9, "PBEsol": 405.5, "LDA": 421.5, "HSE06": 426.9}, {"member": "n = 4 (Ga40Zn4Zr4N48)", "r²SCAN+rVV10": 362.2, "r²SCAN": 368.2, "PBEsol": 342.2, "LDA": 355.8, "HSE06": 361.8}, {"member": "n = 6 (Ga36Zn6Zr6N48)", "r²SCAN+rVV10": 310.9, "r²SCAN": 317.5, "PBEsol": 291.9, "LDA": 303.2, "HSE06": 310.8}, {"member": "n = 8 (Ga32Zn8Zr8N48)", "r²SCAN+rVV10": 279.0, "r²SCAN": 286.5, "PBEsol": 260.3, "LDA": 269.6, "HSE06": 279.1}, {"member": "n = 12 (Ga24Zn12Zr12N48)", "r²SCAN+rVV10": 192.1, "r²SCAN": 200.0, "PBEsol": 175.3, "LDA": 181.5, "HSE06": 191.2}], "agreement": {"margin": 2.0, "all methods": {"on_each_member's_sign": {"agree": 6, "disagree": 0}, "on_each_pair's_order": {"agree": 15, "disagree": 0}}, "r²SCAN against r²SCAN+rVV10": {"on_each_member's_sign": {"agree": 6, "disagree": 0}, "on_each_pair's_order": {"agree": 15, "disagree": 0}, "mean_difference": 6.52, "mean_absolute_difference_as_percent_of_the_mean_size": 1.9, "mean_absolute_difference_in_changes_between_members_as_percent_of_their_mean_size": 1.0}, "PBEsol against r²SCAN+rVV10": {"on_each_member's_sign": {"agree": 6, "disagree": 0}, "on_each_pair's_order": {"agree": 15, "disagree": 0}, "mean_difference": -19.7, "mean_absolute_difference_as_percent_of_the_mean_size": 5.7, "mean_absolute_difference_in_changes_between_members_as_percent_of_their_mean_size": 1.8}, "LDA against r²SCAN+rVV10": {"on_each_member's_sign": {"agree": 6, "disagree": 0}, "on_each_pair's_order": {"agree": 15, "disagree": 0}, "mean_difference": -7.13, "mean_absolute_difference_as_percent_of_the_mean_size": 2.1, "mean_absolute_difference_in_changes_between_members_as_percent_of_their_mean_size": 2.5}, "HSE06 against r²SCAN+rVV10": {"on_each_member's_sign": {"agree": 6, "disagree": 0}, "on_each_pair's_order": {"agree": 15, "disagree": 0}, "mean_difference": -0.317, "mean_absolute_difference_as_percent_of_the_mean_size": 0.1, "mean_absolute_difference_in_changes_between_members_as_percent_of_their_mean_size": 0.3}}}, {"quantity": "the barrier on the lowest free path found, in meV per formula unit", "methods_and_checks": ["DFT, from structures that the learned potential PET-MAD proposed. Each semilocal functional has its own relaxations, and any other method is a single point on those of r²SCAN+rVV10. A barrier is its top over the starting state, so it leaves out the larger climb from any lower structure on the way. On a free path the rows of atoms needn't reverse in step, so its barrier depends on the cell's size. The main method is r²SCAN+rVV10. The other methods have only the saddle that is highest in the main one. Barriers have no measured values. The nearest checks against measurements follow, for r²SCAN+rVV10. The steepest slope of a uniform reversal's energy against its polarisation, in stress-free cells, against alloy films' coercive fields: 4.0 times as large on 9 values (mark 50%). This missed our marks. In clamped AlScN it's 6 times. Films switch by nuclei and moving walls. That slope's relative changes, against those of coercive fields: the changes are 39% off; 12 of 14 go the right way. This met our marks."], "members": [{"member": "n = 0 (Ga48N48)", "r²SCAN+rVV10": 126.2, "r²SCAN": 120.0, "PBEsol": 118.5, "LDA": 126.6, "HSE06": 116.4}, {"member": "n = 2 (Ga44Zn2Zr2N48)", "r²SCAN+rVV10": 116.3, "r²SCAN": 109.8, "PBEsol": 109.1, "LDA": 116.9, "HSE06": 106.0}, {"member": "n = 4 (Ga40Zn4Zr4N48)", "r²SCAN+rVV10": 107.1, "r²SCAN": 101.0, "PBEsol": 100.6, "LDA": 107.7, "HSE06": 97.5}, {"member": "n = 6 (Ga36Zn6Zr6N48)", "r²SCAN+rVV10": 92.2, "r²SCAN": 86.8, "PBEsol": 86.4, "LDA": 92.4, "HSE06": 83.3}, {"member": "n = 8 (Ga32Zn8Zr8N48)", "r²SCAN+rVV10": 86.9, "r²SCAN": 81.3, "PBEsol": 81.1, "LDA": 87.3, "HSE06": 77.1}, {"member": "n = 12 (Ga24Zn12Zr12N48)", "r²SCAN+rVV10": 71.4, "r²SCAN": 66.5, "PBEsol": 65.4, "LDA": 70.4, "HSE06": 62.7}], "agreement": {"margin": 2.0, "all methods": {"on_each_member's_sign": {"agree": 6, "disagree": 0}, "on_each_pair's_order": {"agree": 15, "disagree": 0}}, "r²SCAN against r²SCAN+rVV10": {"on_each_member's_sign": {"agree": 6, "disagree": 0}, "on_each_pair's_order": {"agree": 15, "disagree": 0}, "mean_difference": -5.78, "mean_absolute_difference_as_percent_of_the_mean_size": 5.8, "mean_absolute_difference_in_changes_between_members_as_percent_of_their_mean_size": 2.9}, "PBEsol against r²SCAN+rVV10": {"on_each_member's_sign": {"agree": 6, "disagree": 0}, "on_each_pair's_order": {"agree": 15, "disagree": 0}, "mean_difference": -6.5, "mean_absolute_difference_as_percent_of_the_mean_size": 6.5, "mean_absolute_difference_in_changes_between_members_as_percent_of_their_mean_size": 3.8}, "LDA against r²SCAN+rVV10": {"on_each_member's_sign": {"agree": 6, "disagree": 0}, "on_each_pair's_order": {"agree": 15, "disagree": 0}, "mean_difference": 0.2, "mean_absolute_difference_as_percent_of_the_mean_size": 0.5, "mean_absolute_difference_in_changes_between_members_as_percent_of_their_mean_size": 2.4}, "HSE06 against r²SCAN+rVV10": {"on_each_member's_sign": {"agree": 6, "disagree": 0}, "on_each_pair's_order": {"agree": 15, "disagree": 0}, "mean_difference": -9.52, "mean_absolute_difference_as_percent_of_the_mean_size": 9.5, "mean_absolute_difference_in_changes_between_members_as_percent_of_their_mean_size": 2.9}}}, {"quantity": "the polarisation that reverses by the layered hexagonal structure, in μC/cm²", "methods_and_checks": ["DFT, from structures that the learned potential PET-MAD proposed. Each semilocal functional has its own relaxations, and any other method is a single point on those of r²SCAN+rVV10. The nearest checks against measurements follow, for r²SCAN+rVV10. The polarisation, against the remanent one of AlScN, AlBN, AlYN, AlGdN, GaScN and ZnMgO films: 7% off on 15 values (mark 10%); the changes are 37% off; 6 of 6 go the right way. This met our marks."], "members": [{"member": "n = 0 (Ga48N48)", "r²SCAN+rVV10": 134.2, "r²SCAN": 133.5, "PBEsol": 133.7, "LDA": 136.6}, {"member": "n = 2 (Ga44Zn2Zr2N48)", "r²SCAN+rVV10": 131.4, "r²SCAN": 130.8, "PBEsol": 131.2, "LDA": 133.8}, {"member": "n = 4 (Ga40Zn4Zr4N48)", "r²SCAN+rVV10": 126.6, "r²SCAN": 126.2, "PBEsol": 126.4, "LDA": 128.8}, {"member": "n = 6 (Ga36Zn6Zr6N48)", "r²SCAN+rVV10": 123.4, "r²SCAN": 123.1, "PBEsol": 123.3, "LDA": 125.4}, {"member": "n = 8 (Ga32Zn8Zr8N48)", "r²SCAN+rVV10": 121.3, "r²SCAN": 121.0, "PBEsol": 121.3, "LDA": 123.2}, {"member": "n = 12 (Ga24Zn12Zr12N48)", "r²SCAN+rVV10": 111.9, "r²SCAN": 112.2, "PBEsol": 111.7, "LDA": 112.3}], "agreement": {"margin": 0.3, "all methods": {"on_each_member's_sign": {"agree": 6, "disagree": 0}, "on_each_pair's_order": {"agree": 15, "disagree": 0}}, "r²SCAN against r²SCAN+rVV10": {"on_each_member's_sign": {"agree": 6, "disagree": 0}, "on_each_pair's_order": {"agree": 15, "disagree": 0}, "mean_difference": -0.333, "mean_absolute_difference_as_percent_of_the_mean_size": 0.3, "mean_absolute_difference_in_changes_between_members_as_percent_of_their_mean_size": 4.1}, "PBEsol against r²SCAN+rVV10": {"on_each_member's_sign": {"agree": 6, "disagree": 0}, "on_each_pair's_order": {"agree": 15, "disagree": 0}, "mean_difference": -0.2, "mean_absolute_difference_as_percent_of_the_mean_size": 0.2, "mean_absolute_difference_in_changes_between_members_as_percent_of_their_mean_size": 1.9}, "LDA against r²SCAN+rVV10": {"on_each_member's_sign": {"agree": 6, "disagree": 0}, "on_each_pair's_order": {"agree": 15, "disagree": 0}, "mean_difference": 1.88, "mean_absolute_difference_as_percent_of_the_mean_size": 1.5, "mean_absolute_difference_in_changes_between_members_as_percent_of_their_mean_size": 8.1}}}]}